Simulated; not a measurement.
{"formula": "SrGa2As2", "space_group": "R-3m", "property": "orbital make-up of the electronic states", "method": {"name": "r²SCAN+rVV10, with Löwdin's projections of the states", "program": "our DFT code", "known_error": "In our tests on 61 crystals, our DFT code and VASP agreed within 0.05 eV on a centre and 1 point on a share nine times in ten, but another choice of orbitals often changes a share by 10 to 60% of itself, and typically moves a centre by 0.1 eV, or by 0.3 for an early metal's d and 0.7 for a metal's p."}, "notes": ["Our DFT code projects the states on free atoms' orbitals, made orthogonal by Löwdin's method, and our own script averages over energy, so counts and shares are approximate.", "A shell's centre is the mean energy of the middle 80% of its filled states, over all its element's atoms, and its marks are the means around their 10% and 90% points. Its count includes its share of the bonds, so a formally empty shell has one too.", "Energies are from the Fermi level, and states are counted down to −17 eV. A shell may have gaps between its marks, so its centre is a mean and needn't be a level. Weight in a distant band can pull a mark far out, and the centre too.", "Densities of states are of both spins, and are converged to about 5%, except beside narrow peaks and in dips. Those at the Fermi level are averaged over about 0.1 eV, so beside a steep edge they take in its tail.", "The rest of the states lies in shells that aren't named, such as most elements' outer s, or in no orbital, as between the atoms. Most metals' empty p shells aren't projected on, so their neighbours' counts and shares take in part of that weight.", "The empty d shell of Sr is projected on for the shares, and not for the counts.", "The d shell of Sr is wide enough to take in part of the neighbours' states, so its weight at the Fermi level can be too high."], "caution": "The crystal's structure or ground state is in some doubt; see the notes after the results.", "values": {"filled_shells": {"Ga 4s": {"electrons_per_atom": 1.1, "centre_eV": -7.52, "lower_mark_eV": -12.3, "upper_mark_eV": -3.7}, "Ga 4p": {"electrons_per_atom": 1.9, "centre_eV": null, "lower_mark_eV": null, "upper_mark_eV": -2.0}, "As 4s": {"electrons_per_atom": 1.5, "centre_eV": -11.67, "lower_mark_eV": -12.7, "upper_mark_eV": -7.7}, "As 4p": {"electrons_per_atom": 4.0, "centre_eV": -3.55, "lower_mark_eV": -6.8, "upper_mark_eV": -1.9}}, "states_at_the_fermi_level_per_eV_per_atom": 0.001, "mean_states_per_eV_per_atom_in_ranges_from_the_fermi_level": {"−1.5 to 0 eV": 0.082, "−0.3 to 0 eV": 0.006, "0 to 0.3 eV": 0.001, "0 to 1.5 eV": 0.37}, "shares_at_the_fermi_level_percent": {"As 4p": 56, "Ga 4s": 17, "As 4s": 9, "Ga 4p": 8, "Sr 4d": 4, "the rest": 5}, "states_at_the_fermi_level_per_eV_per_atom_of_its_element": {"Sr 4d": 0.0, "Ga 4s": 0.001, "Ga 4p": 0.0, "As 4s": 0.0, "As 4p": 0.002}}, "structure": {"cell": {"a": 4.044, "c": 25.533}, "sites": [["Sr", "3a", 0, 0, 0], ["Ga", "6c", 0, 0, 0.4525], ["As", "6c", 0, 0, 0.2525]], "relaxed_in": "r²SCAN+rVV10", "starting_structure": "a calculated one from the Alexandria database"}, "ground_state": {"method": "r²SCAN+rVV10", "program": "our DFT code", "energy_above_hull_meV_per_atom": 12, "magnetic_order": "none"}, "notes_on_the_results": {"notes": ["Part of Ga 4p lies far down, among the s bands, which pull its lower mark down to −11.9 eV, and can pull its centre too, which comes out at −4.94 eV, so neither is given as a value.", "Within 1.5 eV of the Fermi level the density of states, per eV and atom and averaged over about 0.1 eV, is highest (0.90) at +1.30 eV. Unaveraged, it is under 0.002, as in a gap or a very light band, from about −0.07 to +0.23 eV.", "The remaining notes are on the crystal's structure and ground state.", "The crystal lies 12 meV per atom above another structure of this formula, one from the Materials Project in space group P2/m.", "The ground state's bands, in r²SCAN+rVV10, touch or overlap only slightly, and that functional can close a real gap."]}, "run_times": {"this_property": ["Our DFT code, r²SCAN+rVV10 single point with density of states, 2 runs (5 atoms, 10×10×10 k-mesh, 19×19×19 k-mesh for the density of states): 22 to 31 s each on 16 vCPUs.", "Of these, the runs added for the analysis of the shells (methods run: r²SCAN+rVV10) used 8.3 vCPU-minutes.", "Of these, the runs added for the analysis of the Fermi level (methods run: r²SCAN+rVV10) used 5.9 vCPU-minutes.", "A calculation may also rest on runs that weren't added for it."]}}